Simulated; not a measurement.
{"formula": "Zr9Mo4Pd", "space_group": "P6_3/mmc", "property": "electric field gradients and quadrupole couplings", "method": {"name": "r²SCAN", "program": "our DFT code", "known_error": "In our tests on 74 crystals, 83 quadrupole couplings of various elements lay typically 10% from the measured ones, and within 25% four times in five, though small ones can be far off."}, "notes": ["The gradients are for atoms at rest. Vzz is the tensor's principal value of largest size. A coupling is the size of eQVzz/h, for the isotope's tabulated quadrupole moment Q (Stone, IAEA, INDC(NDS)-0833, 2021). A site's number counts its element's sites in the structure's order.", "The gradient at Pd is what is left of large parts that cancel. In our repeats of gradients over 0.3 × 10²¹ V/m² that passed our other checks, our DFT code's and VASP's sizes differed by over a quarter at 3 of 36 sites of Pd and 12 of 55 of Pt."], "caution": "Some of these results are doubtful; see the notes after them.", "structure": {"cell": {"a": 8.883, "c": 8.474}, "sites": [["Zr", "6h", 0.5434, 0.0868, 0.25], ["Zr", "12k", 0.1957, 0.3914, 0.0529], ["Mo", "2a", 0, 0, 0], ["Mo", "6h", 0.8906, 0.7812, 0.25], ["Pd", "2c", "1/3", "2/3", 0.25]], "relaxed_in": "r²SCAN", "starting_structure": "a guess, made by putting other elements into another crystal's structure, and relaxing or resizing it with learned potentials"}, "values": {"sites": {"Zr1": {"Vzz_1e21_V_per_m2": -7.97, "asymmetry": 0.57, "isotope": "91Zr", "quadrupole_coupling_size_MHz": 33.9, "highest_NQR_line_MHz": 9.63}, "Zr2": {"Vzz_1e21_V_per_m2": -4.22, "asymmetry": 0.56, "isotope": "91Zr", "quadrupole_coupling_size_MHz": 18.0, "highest_NQR_line_MHz": 5.11}, "Mo1": {"Vzz_1e21_V_per_m2": 8.2, "asymmetry": 0.0, "Vzz_axis": "along c", "isotope": "95Mo", "quadrupole_coupling_size_MHz": 4.36, "highest_NQR_line_MHz": 1.31}, "Mo2": {"Vzz_1e21_V_per_m2": -2.48, "asymmetry": 0.98, "isotope": "95Mo", "quadrupole_coupling_size_MHz": 1.32, "highest_NQR_line_MHz": 0.35}, "Pd": {"Vzz_1e21_V_per_m2": 14.8, "asymmetry": 0.0, "isotope": "105Pd", "quadrupole_coupling_size_MHz": 236, "highest_NQR_line_MHz": 70.9}}}, "ground_state": {"method": "r²SCAN", "program": "our DFT code", "energy_above_hull_meV_per_atom": 15, "magnetic_order": "none"}, "notes_on_the_results": {"notes": ["By Löwdin's projections, Mo1's d orbitals hold 5.35 electrons, and dxy + dx²−y² − (dxz + dyz)/2 − dz² is −0.06, with z along the axis of Vzz; Mo2's d orbitals hold 5.41 electrons, and dxy + dx²−y² − (dxz + dyz)/2 − dz² is −0.03, with z along the axis of Vzz. These counts move charge from anions to cations, so they compare only between sites with like neighbours, and to about 0.03 electron. A positive imbalance makes Vzz more positive, but uneven p orbitals, which aren't counted, often outweigh it.", "At Zr1, Zr2 and Pd, a coarser mesh of k-points may change the gradient by up to a quarter, or by 0.04 × 10²¹ V/m² where it is small.", "Where the asymmetry is near 1, Vzz's sign and axis say little."]}, "run_times": {"this_property": ["Our DFT code, r²SCAN single point with electric field gradients, 2 runs (28 atoms): 16 s (5×5×5 k-mesh) and 28 s (6×6×6 k-mesh) on 16 vCPUs (Intel Xeon).", "Our DFT code, r²SCAN single point (28 atoms, 6×6×6 k-mesh): 42 s on 16 vCPUs (Intel Xeon).", "Together these used 23 vCPU-minutes."]}}